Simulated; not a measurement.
{"series": "Pt(CH3)(CO)* → Pt(CO)* + CH3*, on the clean faces of conductors", "what_changes": "the face", "about": "These values are gathered from the members' own records, and the series may have further members that aren't given here. A pair of members is compared in the methods that have both. The methods disagree on it if two put it in opposite orders, each by more than any stated margin, and it's otherwise too close to tell if one is within that margin. Signs are counted likewise. A percentage is null where the mean size is within the margin. Agreement between methods doesn't show that they're right.", "quantities": [{"quantity": "the reaction's energy, in eV", "methods_and_checks": ["Plane-wave PAW DFT. rev-vdW-DF2 made the structures and vibrations, from starts that learned potentials proposed, and r²SCAN+rVV10, optB88-vdW and RPBE are single points on those structures. optB88-vdW is close kin to rev-vdW-DF2, so their agreement shows little, and RPBE has no dispersion, so it binds large fragments too weakly. A star marks what is adsorbed. Each fragment is alone in its cell on a clean face, where a film that grows is crowded and rough. Energies are electronic, with no zero-point energy unless they say so. Against 9 binding energies of H, O and small molecules on Ru, Rh and Ir, derived from measurements, the mean absolute error was 0.33 eV (29% of the mean size) in rev-vdW-DF2, 0.49 (43%) in r²SCAN+rVV10, 0.33 (29%) in optB88-vdW and 0.29 (25%) in RPBE. In rev-vdW-DF2, all of them were too strong. RPBE's error is mostly that of NH₃ and two alkanes, which it binds too weakly or not at all. In rev-vdW-DF2, 7 differences between them of over 0.2 eV (0.61 on average) were 25% off, and 100% had the right sign. So rev-vdW-DF2 missed our pass mark (0.2 eV and 25%, with differences under 50% off and 85% right in sign). Trends between faces are barely tested. No measured case had a halogen, a precursor or a large ligand, or was on Mo or a compound. In all 26 whole reactions that were checked against tabulated enthalpies (of metal halides, carbonyls and RuO₄), all four methods put the way from the gaseous precursor to the film too far uphill, by a mean 1.6 to 1.9 eV a molecule (47% to 57% of the mean size). Their spread doesn't show this error, and how it's shared among the steps is unknown."], "members": [{"member": "Pt(111)", "rev-vdW-DF2": -0.04, "r²SCAN+rVV10": 0.0, "optB88-vdW": -0.11, "RPBE": -0.15}, {"member": "PtSi(011)", "note": "Pt(CH3)(CO)* has a pose 0.21 eV lower in rev-vdW-DF2 that counts as broken, though its Pt–C distance is only 2.67 Å, so its energy depends on where a bond is taken to end.", "rev-vdW-DF2": -1.21, "r²SCAN+rVV10": -1.36, "optB88-vdW": -1.22, "RPBE": -1.32}], "agreement": {"margin": 0.05, "all methods but RPBE": {"on_each_member's_sign": {"agree": 1, "disagree": 0, "too_close_to_tell": 1}, "on_each_pair's_order": {"agree": 1, "disagree": 0}}, "all methods": {"on_each_member's_sign": {"agree": 1, "disagree": 0, "too_close_to_tell": 1}, "on_each_pair's_order": {"agree": 1, "disagree": 0}}, "r²SCAN+rVV10 against rev-vdW-DF2": {"on_each_member's_sign": {"agree": 1, "disagree": 0, "too_close_to_tell": 1}, "on_each_pair's_order": {"agree": 1, "disagree": 0}, "mean_difference": -0.055, "mean_absolute_difference_as_percent_of_the_mean_size": 15.2, "mean_absolute_difference_in_changes_between_members_as_percent_of_their_mean_size": 16.2}, "optB88-vdW against rev-vdW-DF2": {"on_each_member's_sign": {"agree": 1, "disagree": 0, "too_close_to_tell": 1}, "on_each_pair's_order": {"agree": 1, "disagree": 0}, "mean_difference": -0.04, "mean_absolute_difference_as_percent_of_the_mean_size": 6.4, "mean_absolute_difference_in_changes_between_members_as_percent_of_their_mean_size": 5.1}, "RPBE against rev-vdW-DF2": {"on_each_member's_sign": {"agree": 1, "disagree": 0, "too_close_to_tell": 1}, "on_each_pair's_order": {"agree": 1, "disagree": 0}, "mean_difference": -0.11, "mean_absolute_difference_as_percent_of_the_mean_size": 17.6, "mean_absolute_difference_in_changes_between_members_as_percent_of_their_mean_size": 0.0}}}, {"quantity": "the barrier, as the rise from the reactants to the highest of them, the top and the products, in eV", "methods_and_checks": ["Plane-wave PAW DFT. rev-vdW-DF2 made the structures and vibrations, from starts that learned potentials proposed, and r²SCAN+rVV10, optB88-vdW and RPBE are single points on those structures. optB88-vdW is close kin to rev-vdW-DF2, so their agreement shows little, and RPBE has no dispersion, so it binds large fragments too weakly. A star marks what is adsorbed. Each fragment is alone in its cell on a clean face, where a film that grows is crowded and rough. Energies are electronic, with no zero-point energy unless they say so. Against 15 barriers of small molecules on Ru, Rh, Ir and NiAl, derived from measurements (three are those of functionals that match molecular beams, one of them RPBE), the mean absolute error was 0.41 eV (46% of the mean size) in rev-vdW-DF2, 0.50 (55%) in r²SCAN+rVV10, 0.35 (39%) in optB88-vdW and 0.16 (18%) in RPBE. On average rev-vdW-DF2 put the 7 from the gas 0.56 eV (77%) too low, the 5 splittings on the surface 0.29 eV (31%) too low and the 3 recombinations 0.28 eV (22%) too high. In rev-vdW-DF2, 29 differences between them of over 0.2 eV (0.87 on average) were 58% off, and 86% had the right sign. So rev-vdW-DF2 missed our pass mark (0.2 eV and 25%, with differences under 50% off and 85% right in sign). RPBE met it. Trends between faces are barely tested. No measured case had a halogen, a precursor or a large ligand, or was on Mo or a silicide. In all 26 whole reactions that were checked against tabulated enthalpies (of metal halides, carbonyls and RuO₄), all four methods put the way from the gaseous precursor to the film too far uphill, by a mean 1.6 to 1.9 eV a molecule (47% to 57% of the mean size). Their spread doesn't show this error, and how it's shared among the steps is unknown."]}]}